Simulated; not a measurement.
{"formula": "K2Zn(CN)4", "space_group": "Fd-3m", "property": "the elastic constants, and the bulk, shear and Young's moduli", "method": {"name": "small strains, starting from the crystal as relaxed in LAK", "program": "VASP 6.6.1", "run_in": "LAK", "as_run": ["VASP strained the relaxed crystal, in LAK."], "in_general": "The cell is strained slightly along each independent direction, its atoms are relaxed, and the elastic constants are read from the stresses, in the ground state's own method and magnetic order. The moduli are Hill's means for a dense polycrystal at 0 K. They say how a perfect crystal gives at first, and nothing of when it yields or breaks. Our DFT code, VASP or ABINIT gives the forces and stresses, and our own scripts fit the constants to them. Outside our DFT code they also relax the atoms, and they correct VASP's stress for its cutoff."}, "notes": ["VASP strained the relaxed crystal, in LAK."], "caution": "Some of these results are doubtful; see the notes after them.", "structure": {"origin_choice": 2, "cell": {"a": 12.426}, "sites": [["K", "16c", 0, 0, 0], ["Zn", "8b", 0.375, 0.375, 0.375], ["C", "32e", 0.2811, 0.2811, 0.2811], ["N", "32e", 0.227, 0.227, 0.227]], "relaxed_in": "LAK", "starting_structure": "a calculated one from the Materials Project"}, "values": {"bulk_modulus_in_GPa": 23, "shear_modulus_in_GPa": 2, "Young's_modulus_in_GPa": 5}, "notes_on_the_results": {"notes": ["Elastic constants in GPa (atoms relaxed under strains of about 1%): C₁₁ = 30.7, C₁₂ = 19.8, C₄₄ = 0.7.", "A polycrystal, by Hill's mean: bulk modulus 23.4 GPa, shear modulus 1.8 GPa, Young's modulus 5.3 GPa, Poisson's ratio 0.46. The crystal is so anisotropic that the mean is only a rough guide, since Reuss's and Voigt's bounds put the shear modulus between 1.1 and 2.6 GPa."]}, "run_times": {"this_calculation": ["The learned potential PET-OMat, finite-difference Hessian to precondition DFT's relaxation, 3 runs (22 atoms): 8 to 13 s each on 4 vCPUs (AMD EPYC), summing to 34 s.", "VASP, LAK relaxation in a fixed cell for the elastic constants, 3 runs (22 atoms, 4×4×4 k-mesh): from 3.3 min (1 step) to 44 min (12 steps) on 16 vCPUs, summing to 76 min.", "Together these used 20 vCPU-hours."]}}